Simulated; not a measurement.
{"formula": "C19H12INO", "space_group": "P2_1", "property": "orbital make-up of the electronic states", "method": {"name": "r²SCAN+rVV10, with Löwdin's projections of the states", "program": "our DFT code", "known_error": "In our tests on 61 crystals, our DFT code and VASP agreed within 0.05 eV on a centre and 1 point on a share nine times in ten, but another choice of orbitals often changes a share by 10 to 60% of itself, and typically moves a centre by 0.1 eV, or by 0.3 for an early metal's d and 0.7 for a metal's p."}, "notes": ["Our DFT code projects the states on free atoms' orbitals, made orthogonal by Löwdin's method, and our own script averages over energy, so counts and shares are approximate.", "A shell's centre is the mean energy of the middle 80% of its filled states, over all its element's atoms, and its marks are the means around their 10% and 90% points. Its count includes its share of the bonds, so a formally empty shell has one too.", "Energies are from the valence-band top, and states are counted down to −12 eV. A shell may have gaps between its marks, so its centre is a mean and needn't be a level. Weight in a distant band can pull a mark far out, and the centre too.", "The shares of the highest filled and the lowest empty state are means over any states that are degenerate with them. Those within 0.3 eV can differ, since a flatter band nearby can outweigh that state.", "The rest of the states lies in shells that aren't named, such as most elements' outer s, or in no orbital, as between the atoms.", "These states are calculated without spin–orbit coupling, which would split I 5p.", "The remaining notes are on the crystal's structure and ground state.", "In a crystal of molecules, the gap in r²SCAN+rVV10 was typically 35 to 45% narrower than by G₀W₀ in our tests."], "caution": "Some of these results are doubtful; see the notes after them.", "values": {"filled_shells": {"C 2p": {"electrons_per_atom": 2.8, "centre_eV": -4.86, "lower_mark_eV": -9.5, "upper_mark_eV": -1.1}, "H 1s": {"electrons_per_atom": 0.7, "centre_eV": -5.88, "lower_mark_eV": -9.7, "upper_mark_eV": -3.1}, "O 2p": {"electrons_per_atom": 4.5, "centre_eV": -2.37, "lower_mark_eV": -7.3, "upper_mark_eV": -0.1}, "N 2p": {"electrons_per_atom": 2.4, "centre_eV": -6.85, "lower_mark_eV": -10.3, "upper_mark_eV": -3.5}, "I 5p": {"electrons_per_atom": 4.9, "centre_eV": -1.73, "lower_mark_eV": -4.5, "upper_mark_eV": -0.5}}, "shares_within_0.3_eV_of_the_valence_band_top_percent": {"C 2p": 68, "O 2p": 21, "I 5p": 7, "N 2p": 2, "the rest": 1}, "shares_within_0.3_eV_of_the_conduction_band_bottom_percent": {"C 2p": 77, "N 2p": 10, "O 2p": 7, "I 5p": 1, "the rest": 5}, "shares_of_the_highest_filled_state_percent": {"C 2p": 69, "O 2p": 20, "I 5p": 7, "N 2p": 2, "the rest": 2}, "shares_of_the_lowest_empty_state_percent": {"C 2p": 84, "N 2p": 5, "O 2p": 5, "the rest": 4}}, "structure": {"cell": {"a": 7.591, "b": 7.867, "c": 12.563, "beta": 98.53}, "sites": [["C", "2a", -0.0185, 0, 0.2871], ["C", "2a", 0.0928, 0.6698, 0.5653], ["C", "2a", 0.0774, 0.1531, 0.4894], ["C", "2a", 0.1408, 0.5918, 0.6662], ["C", "2a", 0.1564, 0.6129, 0.0476], ["C", "2a", 0.1581, 0.9834, 0.3403], ["C", "2a", 0.1789, 0.723, 0.9661], ["C", "2a", 0.1972, 0.6676, 0.1551], ["C", "2a", 0.2053, 0.0588, 0.4438], ["C", "2a", 0.2425, 0.8898, 0.9879], ["C", "2a", 0.2548, 0.8303, 0.1813], ["C", "2a", 0.2729, 0.0024, 0.9048], ["C", "2a", 0.2788, 0.9456, 0.097], ["C", "2a", 0.2881, 0.8934, 0.2931], ["C", "2a", 0.3332, 0.1648, 0.9276], ["C", "2a", 0.3392, 0.1139, 0.1181], ["C", "2a", 0.3643, 0.2208, 0.0353], ["C", "2a", 0.3805, 0.0323, 0.4974], ["C", "2a", 0.499, 0.9412, 0.4497], ["H", "2a", 0.0567, 0.4374, 0.7898], ["H", "2a", 0.1079, 0.4851, 0.0301], ["H", "2a", 0.1158, 0.21, 0.5682], ["H", "2a", 0.1916, 0.7411, 0.53], ["H", "2a", 0.1475, 0.6827, 0.8829], ["H", "2a", 0.2763, 0.6022, 0.7074], ["H", "2a", 0.249, 0.9576, 0.8222], ["H", "2a", 0.3597, 0.248, 0.863], ["H", "2a", 0.365, 0.1591, 0.2004], ["H", "2a", 0.365, 0.4153, 0.5153], ["H", "2a", 0.4196, 0.0836, 0.5777], ["H", "2a", 0.4108, 0.3493, 0.0531], ["O", "2a", 0.4249, 0.2934, 0.6943], ["N", "2a", 0.4545, 0.8743, 0.3471], ["I", "2a", 0.1675, 0.4939, 0.2784]], "relaxed_in": "r²SCAN+rVV10", "starting_structure": "a measured one from the Crystallography Open Database"}, "ground_state": {"method": "r²SCAN+rVV10", "program": "our DFT code", "energy_above_hull_meV_per_atom": 281, "magnetic_order": "none"}, "notes_on_the_results": {"notes": ["What a shell has below the lowest energy that is counted, as in the 2s bands of N, O and F, is left out, so its count can be short. That limit may run through a band here, so the marks and centres of N 2p may depend on it.", "The remaining notes are on the crystal's structure and ground state.", "Its volume ends 5% smaller and its cell's a ends 8% shorter than in the measured structure from which it began. The calculation leaves out thermal and zero-point expansion."]}, "run_times": {"this_property": ["Our DFT code, r²SCAN+rVV10 single point with density of states (68 atoms, 48 k-points, 280-point k-mesh for the density of states): 7.4 min on 16 vCPUs (Intel Xeon)."]}}